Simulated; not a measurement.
{"formula": "ZnAl2SeS3", "space_group": "P1", "property": "refractive index and optical absorption", "method": {"name": "r²SCAN by independent particles, moved to HSE06's gap, without excitons, local fields, phonons or spin–orbit coupling", "program": "dft", "known_error": "In our tests on 54 crystals with direct gaps over 1.2 eV, it missed the refractive index measured below the gap by 3% on average, while Abbe numbers were about a quarter too high, and absorption near the edge was often only half the measured."}, "notes": ["The onsets share the error of HSE06's gap. In our tests on 150 semiconductors to which it gave 1 to 4 eV, HSE06 missed the measured gap by 0.3 eV on average, and was up to about 1 eV too narrow in ionic ones.", "The remaining notes are on the crystal's structure and ground state.", "The gap in r²SCAN is typically 20 to 30% too narrow, by our tests."], "values": {"refractive_index_at_long_wavelengths": 2.24, "electronic_permittivity": 5.0, "refractive_index_at_589_nm": 2.32, "refractive_index_at_589_nm_by_polarisation": {"at 42° from c": 2.31, "at 51° from c": 2.32, "at 43° from b": 2.33}, "birefringence_at_long_wavelengths": 0.014, "birefringence_at_589_nm": 0.018, "abbe_number": 21, "onset_of_direct_absorption_at_1_per_μm_eV": 4.11, "onset_above_band_gap_eV": 0.23, "onset_of_direct_absorption_at_10_per_μm_eV": 4.78, "direct_absorption_at_589_nm_per_μm": 0, "efficiency_of_an_ideal_solar_cell_0.5_μm_thick_by_direct_absorption_percent": 0.0}, "structure": {"cell": {"a": 5.372, "b": 5.39, "c": 6.426, "alpha": 113.88, "beta": 114.01, "gamma": 90.69}, "sites": [["Zn", "1a", 0, 0, 0], ["Al", "1a", 0.5086, 0.491, 0.0001], ["Al", "1a", 0.7641, 0.2562, 0.5094], ["Se", "1a", 0.3849, 0.8654, 0.2738], ["S", "1a", 0.1333, 0.1308, 0.7469], ["S", "1a", 0.6261, 0.6108, 0.747], ["S", "1a", 0.875, 0.3784, 0.2555]], "relaxed_in": "r²SCAN", "starting_structure": "a calculated one from the Open Quantum Materials Database"}, "ground_state": {"method": "r²SCAN", "program": "dft", "energy_above_hull_meV_per_atom": 8, "magnetic_order": "none"}, "notes_on_the_results": {"notes": ["Every transition is moved up by 0.52 eV, which makes the least direct gap 3.96 eV, as in HSE06. The band gap in HSE06 is 3.88 eV, and without phonons nothing is absorbed between the two.", "The transition across r²SCAN's least direct gap, at Γ, is allowed: its Kane energy 2|p|²/m is 1.50 eV, as a mean over polarisations. Another strong transition lies only 0.14 eV higher, and isn't counted.", "Some polarisation reaches 1 per μm at 4.00 eV, and at 4.15 eV all of them do, a spread of 0.15 eV. The first polarisation lies at 14° from c and the last at 42° from b, 89° apart.", "Up to 11 eV, the mean ε₂, smoothed, has a peak of 11 at 7.2 eV."]}, "run_times": {"this_property": ["HSE06 single point with band energies (7 atoms, 45 k-points, bands at 7 k-points): 15 s on 16 vCPUs (AMD EPYC).", "r²SCAN single point with independent-particle optics, 2 runs (7 atoms, 150 k-points): 19 s (1 k-point for the optics, 14 empty bands) and 3.6 min (30 empty bands) on 4 vCPUs (AMD EPYC).", "Together these used 20 vCPU-minutes."]}}